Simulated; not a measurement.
{"formula": "Cs2TcIBr5", "space_group": "I4mm", "property": "magnetic ordering temperature, exchange couplings and magnons", "method": {"name": "r²SCAN+rVV10 fit to collinear orders' energies, with a classical Monte Carlo", "program": "The DFT code and UppASD 6.0.2", "known_error": "On insulators in our tests, it came within a quarter of the measured ordering temperature for 8 of 17, and was mostly too high."}, "notes": ["The couplings are from the energies of collinear orders, with the relaxed crystal held. 10 runs were made, in cells of up to 36 atoms. The k-meshes have 9 to 27 points.", "The magnons are from linear spin-wave theory without anisotropy.", "The Curie–Weiss temperature is much rougher than an ordering temperature, and can have the wrong sign where couplings compete.", "A coupling's neighbours are the number of such pairs that an atom of its first site has, on average.", "With the same couplings, quantum spins S would have mean-field and Curie–Weiss temperatures (S + 1)/S times as large as these classical ones.", "The values leave out spin–orbit coupling.", "The remaining notes are on the crystal's structure and ground state.", "Without a U, the gap in r²SCAN+rVV10 of a compound with moments on an open d shell can be several times too narrow.", "With spin–orbit coupling a gap in r²SCAN+rVV10 is usually too narrow, so it needn't be nearer the real one than the gap without.", "r²SCAN+rVV10 can choose the wrong magnetic order, or give one to a crystal that really has none."], "values": {"neel_temperature_K": 20, "mean_field_temperature_K": 29, "curie_weiss_temperature_K": -50, "model_keeps_the_order": true, "magnon_bandwidth_meV": 6.8, "fastest_magnon_speed_km_per_s": 5.5, "slowest_magnon_speed_km_per_s": 2.7, "mean_spins_with_what_they_induce_μB": {"Tc": 3.0}, "chief_couplings": [{"pair": "Tc–Tc", "distance_Å": 7.6, "neighbours": 8, "spins": "opposed", "J_meV": -1.27}, {"pair": "Tc–Tc", "distance_Å": 7.68, "neighbours": 4, "spins": "parallel", "J_meV": -0.67}]}, "structure": {"cell": {"a": 7.685, "c": 10.621}, "sites": [["Cs", "4b", 0, 0.5, 0], ["Tc", "2a", 0, 0, 0.2507], ["I", "2a", 0, 0, -0.0058], ["Br", "2a", 0, 0, 0.4899], ["Br", "8c", 0.2325, 0.2325, 0.2495]], "relaxed_in": "r²SCAN+rVV10", "starting_structure": "a calculated one from the Alexandria database"}, "ground_state": {"method": "r²SCAN+rVV10", "program": "dft", "energy_above_hull_meV_per_atom": 6, "magnetic_order": "antiferromagnetic"}, "notes_on_the_results": {"notes": ["They are fitted to E = −Σ J e·e over pairs of unit vectors, so a positive J favours parallel spins. There are 2 couplings, out to 7.7 Å, which take in those of longer bonds. The fit misses the energies by 0.04 meV per spin, where those energies span 10 meV per spin.", "All of one atom's couplings add up to: Tc +7.52 meV. In such a sum each counts as positive where it favours this order. In the model, parallel spins lie 10 meV per spin above this order, with the structure held.", "In the model this order is stable against every small turn, so no spiral, canting or other order lies lower."]}, "run_times": {"this_property": ["r²SCAN+rVV10 single point, 2 runs (18 atoms, 3×3×3 k-mesh, spin-polarised): 31 to 33 s each on 4 vCPUs (Intel Xeon).", "r²SCAN+rVV10 single point, 8 runs (spin-polarised): from 8 s (18 atoms, 3×3×3 k-mesh) to 32 s (36 atoms, 9 k-points) on 16 vCPUs, summing to 2.4 min.", "UppASD, classical Heisenberg Monte Carlo temperature scan with the model's ground state and spin waves (2 spins and 12 couplings per cell, supercells of some thousands of spins): 25 s on 16 vCPUs (AMD EPYC).", "Together these used 50 vCPU-minutes."]}}